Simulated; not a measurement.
{"step": "H2* → 2 H*", "covered_by": "O*, 16 in the cell, or 11.8 a nm²", "face": "Ru(10-15)", "about": "Part of a network of reactions for the thermal atomic layer deposition of Ru on itself. The slab was cut from the crystal at rev-vdW-DF2's lattice (a = 2.711, c = 4.276 Å), and is 7.2 Å thick, with its lowest 50% of atoms held. It has narrow (0001) terraces, between steps of both close-packed sorts. In rev-vdW-DF2's tests of this slab with Cl, CO and an adatom, a finer k-mesh than the energies' moved an energy of adsorption by up to 0.01 eV (0.6%), a wider cell (where the site was the same) by 0.01 eV (0.6%), and more held layers by 0.13 eV (7.0%), where the percentages are of those energies' mean size.", "method": "Plane-wave PAW DFT in our DFT code. rev-vdW-DF2 made the structures and vibrations, from starts that learned potentials proposed, and r²SCAN+rVV10, optB88-vdW and RPBE are single points on those structures. optB88-vdW is close kin to rev-vdW-DF2, so their agreement shows little. RPBE has no dispersion, so it binds large fragments too weakly, to the slab and to each other. A star marks what is adsorbed. Energies are electronic, with no zero-point energy unless they say so. PET-MAD ran with D3 dispersion. The slab is Ru80, with its lowest 40 atoms held, in a cell of 1.35 nm² by 22.5 Å, with a dipole correction. Its k-mesh is 2×2 shifted for structures and 3×3 for energies, which are extrapolated from a Gaussian smearing of 0.2 eV. Each energy had a search for lower electronic states. rev-vdW-DF2's also tested for a magnet, and the other methods have spin only where it found one. In a bond or a structure the slab's atoms are marked (s) and the layer's (l), and z is from the slab's highest atom under the layer alone. Atoms count as bonded within 1.22 times the sum of their covalent radii plus 0.1 Å, and hollows of different stacking aren't told apart. Wavenumbers are with the slab held still, so by the reduced mass the stretch of a bond to one of its atoms is too low, by up to about half where that atom is much the lighter. The layer is held still too, so the stretch of a heavy atom's bond to one of its light atoms can be several times too low. The layer's copies are spectators, and whatever the equation names is added to them. Every structure has that same count, which stay whole on the slab but are arranged anew, and its energy is taken against the layer alone, as its own search arranged it, which needn't be the lowest way. What is added can squeeze the spectators into the rest of a small cell, which can cost more than on a wide face at this coverage. Only a metal atom that is added, bare or in a complex, may bond to spectators, and not if one of its ligands is their like. Any other bond to one counts as another species, and so as another step. Whether such a layer would form, or last at a process's temperature, isn't tested here. Each reactant and product is at its lowest found, in a cell of its own with the whole layer. But H2* was sought by landing the free molecule, so a lower form may lie behind a barrier. A path may pass through such a form, and the values still count from the given one.", "the_layer_alone_in_rev-vdW-DF2": {"copies_by_their_bonds": {"O to 3 Ru": 12, "O to 2 Ru": 4}}, "search": "The learned potential PET-MAD began 18 scans and 40 guesses with the bonds half made, tried tops in 64 further arrangements of the spectators, and refined the lowest. DFT tried 3 of its lowest paths, and a lower one may exist. Moves between sites, of the spectators too, are taken to be faster than the step.", "known_errors": ["Against 15 barriers of small molecules on Ru, Rh, Ir and NiAl, derived from measurements (three are those of functionals that match molecular beams, one of them RPBE), the mean absolute error was 0.41 eV (46% of the mean size) in rev-vdW-DF2, 0.50 (55%) in r²SCAN+rVV10, 0.35 (39%) in optB88-vdW and 0.16 (18%) in RPBE. On average rev-vdW-DF2 put the 7 from the gas 0.56 eV (77%) too low, the 5 splittings on the surface 0.29 eV (31%) too low and the 3 recombinations 0.28 eV (22%) too high. In rev-vdW-DF2, 29 differences between them of over 0.2 eV (0.87 on average) were 58% off, and 86% had the right sign. So rev-vdW-DF2 missed our pass mark (0.2 eV and 25%, with differences under 50% off and 85% right in sign). RPBE met it. Trends between faces are barely tested. No measured case had a halogen, a precursor or a large ligand, or was on Mo or a silicide.", "That check is of clean faces. Among spectators only two values were checked, water's binding among O on Ru and CO's barrier to burning among O on Rh (with 0.44 of a layer, against the measured 0.5), and the mean absolute error was 0.18 eV (20% of the mean size) in rev-vdW-DF2, 0.33 (37%) in r²SCAN+rVV10, 0.18 (21%) in optB88-vdW and 0.27 (30%) in RPBE. These are too few for a pass.", "A lower arrangement may exist. A fragment that is no step's reactant has seldom had such a start.", "Of 161 random states and tops on covered faces, a search twice as long from another seed found one lower by over 0.1 eV for 29 (18%), by 1.12 eV at most, and only a higher one for 25. It found one for 1 of the 2 that had none.", "In 14 random cases with no spin in the narrower cells, VASP's r²SCAN+rVV10 gave the saddles' heights over their two ends within 0.008 eV of this program's on average (1.0% of their mean size), and 0.04 eV at worst."], "outcome": "On the lowest proposed path DFT found no saddle, and its products relaxed straight back to the reactants. The path may rise further, so the barrier is a lower bound for it. The top is no stationary point: DFT relaxed it with its reacting coordinates held where PET-MAD's path was highest, and with springs on any other bond within the adsorbate that was about to part.", "top_above_the_reactants_eV": {"covered": {"optB88-vdW": 0.15, "RPBE": 0.12}, "clean": {"rev-vdW-DF2": 0.11, "r²SCAN+rVV10": 0.07, "optB88-vdW": 0.12, "RPBE": 0.13}}, "top_above_the_free_molecule_eV": {"covered": {"r²SCAN+rVV10": -0.46, "RPBE": 0.27, "signs": "differ, but only by RPBE's"}, "clean": {"rev-vdW-DF2": -0.5, "r²SCAN+rVV10": -0.69, "optB88-vdW": -0.42, "RPBE": -0.28}}, "top_above_the_products_eV": {"covered": {"optB88-vdW": -0.07, "RPBE": 0.07}, "clean": {"rev-vdW-DF2": 0.78, "r²SCAN+rVV10": 0.82, "optB88-vdW": 0.79, "RPBE": 0.77}}, "reaction_energy_eV": {"covered": {"rev-vdW-DF2": 0.09, "r²SCAN+rVV10": 0.2, "optB88-vdW": 0.22, "RPBE": 0.06, "range": "0.16 eV, 112% of their mean size (0.13 eV without RPBE)", "signs": "agree"}, "clean": {"rev-vdW-DF2": -0.68, "r²SCAN+rVV10": -0.75, "optB88-vdW": -0.67, "RPBE": -0.64}}, "entrance": "PET-MAD pressed the molecule through the layer onto the slab and lifted it off in several ways, and DFT relaxed only the highest point of the lowest one or two, with the height of its centre held and springs that keep its bonds from stretching far, which can raise it. A point whose layer then moved by over 0.8 Å is passed over, so the easiest way in may be lower. It lay 3.1 Å from the slab, and at -0.07 eV against the free molecule in rev-vdW-DF2. So no clear barrier over the gas was seen, but the potential may hide one further in.", "rates": {"about": "By transition-state theory, at kT/h over the highest in free energy of the top and the two sides, with no tunnelling, diffusion or count of equivalent paths. Where two fragments meet, a constant is per site, and is to be multiplied by both coverages. The adsorbate's atoms vibrate harmonically on a rigid slab, with imaginary modes and those under 50 cm⁻¹ raised to that, which understates the entropy of what is loosely bound. They leave out the layer's own vibrations and the entropy of its arrangements.", "°C": [200, 300, 400], "forward": {"rev-vdW-DF2_zero_point_change_to_the_top_eV": -0.06, "rev-vdW-DF2_prefactor_over_the_top_at_300_°C_per_s": "6.0e+12", "log10_rate_constant_per_s": {"rev-vdW-DF2": [11.8, 12.0, 12.1], "r²SCAN+rVV10": [10.7, 11.1, 11.3], "optB88-vdW": [10.5, 10.9, 11.2], "RPBE": [12.1, 12.3, 12.3], "range": [1.6, 1.4, 1.1], "range_without_RPBE": [1.3, 1.1, 0.9]}}, "backward": {"rev-vdW-DF2_zero_point_change_to_the_top_eV": -0.05, "rev-vdW-DF2_prefactor_over_the_top_at_300_°C_per_s": "1.5e+13", "log10_rate_constant_per_s": {"rev-vdW-DF2": [13.0, 13.1, 13.1], "r²SCAN+rVV10": [13.0, 13.1, 13.1], "optB88-vdW": [13.0, 13.1, 13.1], "RPBE": [12.9, 13.0, 13.1], "range": [0.1, 0.1, 0.0], "range_without_RPBE": [0.0, 0.0, 0.0]}}, "from_the_gas": {"about": "Of an ideal gas that is trapped at every collision, and then either leaves or takes this step, on 15 sites a nm². It assumes a free way to where the path begins, which may be a ready hole in the layer, so the real chance may be orders of magnitude lower.", "collisions_per_site_and_s_at_10_Pa": [57000.0, 52000.0, 48000.0], "log10_chance_per_collision_if_the_way_in_is_free": {"rev-vdW-DF2": [-0.3, -0.5, -0.7], "r²SCAN+rVV10": [0.0, -0.1, -0.2], "optB88-vdW": [-2.4, -2.3, -2.3], "RPBE": [-5.0, -4.4, -4.0], "range": [5.0, 4.3, 3.8], "range_without_RPBE": [2.4, 2.2, 2.1]}}}, "in_rev-vdW-DF2": {"apart": {"H2*": "H to 1 Ru (×2)", "H*": "H to 3 Ru"}, "along_the_path": {"before": {"eV_against_the_top_on_the_structures_mesh": -0.11, "parting_H1–H2_Å": 0.86, "bonded": "H to 1 Ru (×2)"}, "top": {"eV_against_the_top_on_the_structures_mesh": 0.0, "parting_H1–H2_Å": 1.18, "bonded": "H to 2 Ru; H to 1 Ru"}}, "at_the_top": {"bonds_to_the_slab_Å": {"H1–Ru(s)": [1.73, 1.99], "H2–Ru(s)": [1.65]}, "bader_charge_e": -0.08, "bader_charges_e": {"H1": -0.06, "H2": -0.01}, "work_function_eV": {"the_layer_alone": 6.55, "with_it": 6.39}, "wavenumbers_cm-1": "582i 445 618 712 1572 1912", "to_the_nearest_spectators_Å": ["H2–O(l) 2.43", "H1–O(l) 2.53", "H2–O(l) 2.76"], "structure_Å": "H1 0.00 0.00 0.85; H2 -0.27 -1.12 1.13; Ru(s) 0.33 1.60 -0.29; Ru(s) 0.59 -1.17 -0.27; O(l) 1.76 -2.40 0.74; O(l) -2.26 -0.10 -0.29; O(l) -1.96 -2.80 -0.26"}}, "notes": ["Where a top lies below the reactants or the products, the barrier is only the rise to the higher of those.", "In RPBE the reactant lies above the free molecule at this structure, so barriers and rates from that state mean little there."], "doubts": ["Some of these results are doubtful; see the notes after them."], "notes_on_the_results": {"doubts": ["On PET-MAD 29 of 40 starts of H2* on the clean face broke up, so it may split as it lands. Its state is only the lowest that stayed whole.", "Another path has a saddle in rev-vdW-DF2, at +1.09 eV from this top."]}, "run_times": ["a search for a fragment's layers with the learned potential PET-MAD (112 atoms): 3,385 s on 16 vCPUs (AMD EPYC).", "anneals by molecular dynamics, and relaxations with a learned potential, and not DFT (96 atoms): 122 s on one shared H100.", "relaxations with a learned potential, and not DFT (96 atoms): 2 s on one shared H100.", "rev-vdW-DF2 relaxation of a slab in our DFT code, 5 runs (96 atoms): 98 to 192 s each on 16 vCPUs (AMD EPYC).", "rev-vdW-DF2 single point on a slab in our DFT code, with a search for lower electronic states, 3 runs (96 to 98 atoms): 80 to 1,019 s each on 16 vCPUs (AMD EPYC, Intel Xeon).", "a search for a fragment's poses with the learned potential PET-MAD (82 atoms): 436 s on 16 vCPUs (Intel Xeon).", "a search for a step's saddles with the learned potential PET-MAD, 2 runs (82 to 98 atoms): 1,491 to 1,786 s each on 16 vCPUs (AMD EPYC, Intel Xeon).", "a search for a fragment's poses among spectators with the learned potential PET-MAD (98 atoms): 477 s on 16 vCPUs (AMD EPYC).", "rev-vdW-DF2 search for a saddle and its ends in our DFT code, with the learned potential PET-MAD choosing the steps (98 atoms): 1,679 s on 16 vCPUs (AMD EPYC).", "r²SCAN+rVV10 single point on a slab in our DFT code, with a search for lower electronic states, 2 runs (96 to 98 atoms): 348 to 711 s each on 16 vCPUs (AMD EPYC, Intel Xeon).", "optB88-vdW single point on a slab in our DFT code, with a search for lower electronic states, 2 runs (96 to 98 atoms): 183 to 243 s each on 16 vCPUs (Intel Xeon).", "RPBE single point on a slab in our DFT code, with a search for lower electronic states, 2 runs (96 to 98 atoms): 104 to 148 s each on 16 vCPUs (AMD EPYC, Intel Xeon).", "rev-vdW-DF2 force constants of an adsorbate by finite differences in our DFT code (98 atoms): 780 s on 16 vCPUs (Intel Xeon)."]}